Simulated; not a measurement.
{"formula": "Na2PtBr4", "space_group": "I4/mmm", "property": "spin–orbit splittings at the band edges", "method": {"name": "r²SCAN with spin–orbit coupling", "program": "dft", "known_error": "In our tests on 11 semiconductors with no atom heavier than tellurium, r²SCAN's split-off energies were typically 5% under the measured ones (in Carrier and Wei, arXiv:cond-mat/0403409), while its gaps are usually too narrow, and its spin splittings have had only one test against measurement (Sakano et al., arXiv:1205.3005)."}, "notes": ["The bands, and so the gap, were made self-consistent with spin–orbit coupling, with no atom moved.", "The crystal has an inversion, which with time reversal keeps every level twofold, so no band's spins are split.", "Coordinates of k are in the reciprocal axes of the conventional cell.", "The remaining notes are on the crystal's structure and ground state.", "In our tests on compounds of Rh, Ir, Pd, Pt or Au with oxygen or a halogen, the gap in r²SCAN+rVV10 was typically 30 to 50% narrower than HSE06's, which may itself be too wide.", "With spin–orbit coupling a gap in r²SCAN+rVV10 is usually too narrow, so it needn't be nearer the real one than the gap without."], "structure": {"cell": {"a": 7.079, "c": 7.687}, "sites": [["Na", "4d", 0, 0.5, 0.25], ["Pt", "2a", 0, 0, 0], ["Br", "8h", 0.2435, 0.2435, 0]], "relaxed_in": "r²SCAN+rVV10", "starting_structure": "a calculated one from the Alexandria database"}, "values": {"r²SCAN_gap_without_the_coupling_eV": 1.68, "r²SCAN_gap_with_the_coupling_eV": 1.52, "valence_top_at": "near k = (0.5, 0.48, 0)", "conduction_bottom_at": "zone-boundary point k = (0.5, 0.5, 0.5)", "valence_spin_splitting_meV": 0, "valence_spin_splitting_coefficient_α_eV_Å": 0, "conduction_spin_splitting_meV": 0, "conduction_spin_splitting_coefficient_α_eV_Å": 0}, "ground_state": {"method": "r²SCAN+rVV10", "program": "dft", "energy_above_hull_meV_per_atom": 77, "magnetic_order": "none"}, "notes_on_the_results": {"notes": ["Without the coupling, neither edge is a threefold level that lies clear of the other bands, so no split-off energy is given."]}, "run_times": {"this_property": ["r²SCAN single point, 2 runs (7 atoms): 3 s (75 k-points) and 8 s (192 k-points) on 4 vCPUs (AMD EPYC).", "r²SCAN single point with band energies, 2 runs (7 atoms, 75 k-points): 7 s (bands at 15 k-points) and 17 s (bands at 37 k-points) on 4 vCPUs (Intel Xeon).", "r²SCAN+SOC single point with band energies (7 atoms, 75 k-points, with a search for the band edges over many further k-points): 8 s on 16 vCPUs (Intel Xeon).", "Together these used 4.5 vCPU-minutes."]}}